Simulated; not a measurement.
{"formula": "ZnSeO4", "space_group": "I-4", "property": "refractive index and optical absorption", "method": {"name": "r²SCAN by independent particles, moved to HSE06's gap, without excitons, local fields, phonons or spin–orbit coupling", "program": "dft", "known_error": "In our tests on 54 crystals with direct gaps over 1.2 eV, it missed the refractive index measured below the gap by 3% on average, while Abbe numbers were about a quarter too high, and absorption near the edge was often only half the measured."}, "notes": ["The remaining notes are on the crystal's structure and ground state.", "The gap in r²SCAN is typically 20 to 30% too narrow, by our tests."], "caution": "The crystal's structure or ground state is in some doubt; see the notes after the results.", "structure": {"cell": {"a": 5.177, "c": 7.487}, "sites": [["Zn", "2a", 0, 0, 0], ["Se", "2c", 0, 0.5, 0.25], ["O", "8g", 0.1564, 0.2862, 0.1283]], "relaxed_in": "r²SCAN", "starting_structure": "a calculated one from the Alexandria database"}, "values": {"refractive_index_at_long_wavelengths": 1.62, "electronic_permittivity": 2.61, "refractive_index_at_589_nm": 1.64, "refractive_index_at_589_nm_by_polarisation": {"across c": 1.64, "along c": 1.62}, "birefringence_at_long_wavelengths": 0.028, "birefringence_at_589_nm": 0.029, "abbe_number": 47, "onset_of_direct_absorption_at_1_per_μm_eV": 5.79, "onset_above_band_gap_eV": 0.48, "onset_of_direct_absorption_at_10_per_μm_eV": 6.17, "direct_absorption_at_589_nm_per_μm": 0, "efficiency_of_an_ideal_solar_cell_0.5_μm_thick_by_direct_absorption_percent": 0.0}, "ground_state": {"method": "r²SCAN", "program": "dft", "energy_above_hull_meV_per_atom": 27, "magnetic_order": "none"}, "notes_on_the_results": {"notes": ["Every transition is moved up by 1.40 eV, which makes the least direct gap 5.79 eV, as in HSE06. The band gap in HSE06 is 5.31 eV, and without phonons nothing is absorbed between the two.", "The transition across r²SCAN's least direct gap, at Γ, is allowed: its Kane energy 2|p|²/m is 1.87 eV, as a mean over polarisations (0.00 across c and 5.6 along c). Another strong transition lies only 0.08 eV higher, and isn't counted.", "The polarisations' onsets lie close together: their spread, from where one reaches 1 per μm to where all do, is 0.06 eV.", "Up to 13 eV, the mean ε₂, smoothed by 0.1 eV, has peaks of 1.7 at 7.2 eV, 2.2 at 9.1 eV and 3.7 at 10.5 eV.", "The onsets share the error of HSE06's gap. In our tests on crystals other than halides to which it gave 4 to 6 eV, HSE06 missed 14 measured band gaps by 0.4 eV on average, nearly always too narrow, and 28 edges of absorption by as much, either way.", "The remaining notes are on the crystal's structure and ground state.", "The crystal lies 27 meV per atom above another structure of this formula, one from the Materials Project in space group Pnma."]}, "run_times": {"this_property": ["HSE06 single point (6 atoms, 4×4×4 k-mesh): 9 s on 16 vCPUs (AMD EPYC).", "r²SCAN single point with independent-particle optics (6 atoms, 6×6×6 k-mesh, 48 bands, k·p interpolation between the k-points): 23 s on 4 vCPUs (AMD EPYC).", "r²SCAN single point with independent-particle optics (6 atoms, 6×6×6 k-mesh, 1 k-point for the optics, 12 empty bands): 8 s on 4 vCPUs (AMD EPYC).", "Together these used 4.5 vCPU-minutes."]}}